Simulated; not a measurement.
{"formula": "Mg2Pd3Ag3", "space_group": "Pmmm", "property": "plasma frequency and Fermi velocity", "method": {"name": "r²SCAN", "program": "The DFT code and BoltzTraP2 26.3.1", "known_error": "In our tests on 28 metals, its plasma frequencies missed the measured ones by 13% in the median and were mostly too high, most of all in the magnets Fe and FeSn, at 1.7 and 2.6 times the measured."}, "notes": ["BoltzTraP2 interpolated the bands from 675 irreducible k-points. The sums over the Fermi surface are at 300 K, without spin–orbit coupling. The plasma frequency is Drude's, unscreened. All electrons are taken to have one mean free path λ, which isn't calculated. Correlations that make electrons heavier are left out."], "structure": {"cell": {"a": 4.046, "b": 4.154, "c": 7.664}, "sites": [["Mg", "2q", 0, 0, 0.2371], ["Pd", "1b", 0.5, 0, 0], ["Pd", "1d", 0.5, 0, 0.5], ["Pd", "1e", 0, 0.5, 0], ["Ag", "1g", 0, 0.5, 0.5], ["Ag", "2t", 0.5, 0.5, 0.2472]], "relaxed_in": "r²SCAN", "starting_structure": "a calculated one from the Alexandria database"}, "values": {"plasma_frequency_eV": 5.58, "rms_fermi_velocity_1e5_m_per_s": 10.2, "resistivity_times_mean_free_path_1e-16_ohm_m2": 16.8, "lowest_plasma_frequency_eV": 5.33, "highest_plasma_frequency_eV": 5.88, "resistivity_times_mean_free_path_along_best_axis_1e-16_ohm_m2": 15.5, "resistivity_times_mean_free_path_along_worst_axis_1e-16_ohm_m2": 18.1}, "ground_state": {"method": "r²SCAN", "program": "dft", "energy_above_hull_meV_per_atom": 13, "magnetic_order": "none"}, "notes_on_the_results": {"notes": ["The plasma frequency is 5.88 eV along c, 5.50 along a and 5.33 along b, with a root mean square of 5.58. On their own k-mesh, these sums have 0.18 states per eV and atom at the Fermi level.", "The resistivity times λ is 15.5 × 10⁻¹⁶ Ω m² along c, 17.0 along a and 18.1 along b, with a harmonic mean of 16.8."]}, "run_times": {"this_property": ["r²SCAN single point with band energies (8 atoms, 392 k-points, bands at 115 k-points): 20 s on 4 vCPUs (AMD EPYC).", "r²SCAN single point with band energies, 4 runs (8 atoms, 392 k-points): from 11 s (bands at 276 k-points) to 17 s (bands at 320 k-points) on 16 vCPUs (AMD EPYC), summing to 55 s.", "BoltzTraP2, band interpolation and Boltzmann transport, 3 runs (8 atoms, 5 bands): from 10 s (675 irreducible k-points) to 13 s (276 irreducible k-points) on 4 vCPUs (Intel Xeon), summing to 34 s.", "Together these used 18 vCPU-minutes."]}}